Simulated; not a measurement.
{"formula": "Te", "space_group": "P3_121", "property": "band gap's change with temperature", "method": {"name": "the non-adiabatic theory of Allen, Heine and Cardona, with r²SCAN's electrons and harmonic phonons from displaced atoms in a supercell", "program": "VASP 6.6.1, with our DFT code for the Born charges, the electronic permittivity and the expansion's effect on the gap; UPET 0.3.1 for the learned potentials; phonopy 4.13.0 to test the phonons; and our own scripts for the force constants, the longest polar waves, Fröhlich's estimate and the expansion", "known_error": "In our tests on tetrahedral group IV, III–V and II–VI semiconductors, 12 slopes near 300 K were typically 12% off measurement, mostly too gentle, and 15 zero-point shifts 40% off (most against the values in Miglio et al., arXiv:2011.12765), mostly too large in size, but other crystals may err far more: in LiH the method missed nearly all of the gap's measured fall from 0 to 300 K."}, "notes": ["Each shift, and each change of the cell, is from the static crystal, whose atoms are at rest. A band edge's shift is positive upward in energy. The edges' wave vectors are the ground state's, and a real or warm crystal may order its valleys otherwise. Excitons, spin–orbit coupling and the phonons' anharmonicity are left out.", "The thermal expansion is by the quasi-harmonic approximation to first order, in the learned potential PET-MAD, on a structure that the potential relaxed and DFT didn't. Its strains are put on the cell that is given, and DFT gives their effect on the gap.", "That expansion may be far off, as the learned potential that gives it has no dispersion, which layers, chains and molecules need.", "The phonons were calculated in one supercell, of 54 atoms and with one wave vector for its electrons, and interpolated to a mesh of 30×30×20, with a correction for longer polar waves.", "With Te, spin–orbit coupling can change an edge and its shift.", "The vibrations are calculated without rVV10, in the cell that was relaxed with it.", "Fröhlich's binding, αħω, is what the field of the polar phonons alone would give a carrier at its band edge, and is only for comparison. Its mass is the square of the mean of √m over directions and over the edge's bands, a polar phonon's energy from the edge.", "A band edge's k is in the reciprocal vectors of the cell that is given.", "The remaining notes are on the crystal's structure and ground state.", "The ground state's two gaps alone don't show whether spin–orbit coupling has inverted the bands.", "With spin–orbit coupling a gap in r²SCAN+rVV10 is usually too narrow, unless the bands are inverted, so it needn't be nearer the real one than the gap without."], "caution": "Some of these results are doubtful; see the notes after them.", "values": {"slope_at_300_K_meV_per_K": null, "zero_point_shift_meV": null, "shift_at_300_K_meV": null, "change_from_0_to_300_K_meV": null, "band_gap_at_300_K_in_r²SCAN+rVV10_eV": null, "by_vibrations_at_a_fixed_lattice": {"slope_at_300_K_meV_per_K": -0.2, "zero_point_shift_meV": -18, "shift_at_300_K_meV": -65}, "valence_edge_at_a_fixed_lattice": {"at": "a point near k = (0.33, 0.33, 0.47)", "slope_at_300_K_meV_per_K": -0.01, "zero_point_shift_meV": 4, "shift_at_300_K_meV": 0}, "conduction_edge_at_a_fixed_lattice": {"at": "H", "slope_at_300_K_meV_per_K": -0.21, "zero_point_shift_meV": -14, "shift_at_300_K_meV": -65}, "frohlich_coupling": {"hole": 0.096, "electron": 0.064}, "frohlich_binding_meV": {"hole": 1, "electron": 1}, "frohlich_mass_m_e": {"hole": 0.14, "electron": 0.063}, "mean_electronic_permittivity": 32.8, "mean_static_permittivity": 43.3, "mean_polar_phonon_meV": 13, "mean_phonon_meV": 11, "rms_displacement_along_one_axis_pm": {"Te": {"0 K": 4.4, "300 K": 12.6}}}, "measured": ["The measured band gap is 0.335 eV, at 10 K, by optical absorption, on a single crystal, taken here to be of the form with space group P3_121 (Rigaux and Drilhon, Journal of the Physical Society of Japan, 1966).", "A measured gap includes the effects of vibrations and of spin–orbit coupling, which usually narrow it, and an optical one is lower again by the exciton's binding. Where the gap is indirect, a value that isn't said to be direct or indirect may be the lowest direct gap.", "Measured: electronic permittivity 23 (in the basal plane, handbook value).", "Measured: electronic permittivity 39.5 (trigonal, along c).", "Measured: electronic permittivity 38 (along c, 298 K).", "Measured: static permittivity 35 (approximate).", "Measured: static permittivity 39.5 (trigonal)."], "structure": {"cell": {"a": 4.466, "c": 5.949}, "sites": [["Te", "3a", 0.2649, 0, "1/3"]], "relaxed_in": "r²SCAN+rVV10", "starting_structure": "a measured one from the Crystallography Open Database"}, "ground_state": {"method": "r²SCAN+rVV10", "program": "our DFT code", "energy_above_hull_meV_per_atom": 0, "band_gap_eV": 0.31, "band_gap_with_spin_orbit_eV": 0.13, "magnetic_order": "none"}, "notes_on_the_results": {"notes": ["The crystal distorts, or has imaginary modes at rest or under a slight strain, in the learned potential PET-OMAD, which relaxes the structure in place of DFT.", "The expansion changes the volume by +0.17% at 0 K and +2.13% at 300 K, by which temperature it has changed a by +1.92% and c by −1.69%.", "That would move the gap by +9 meV at 0 K and +208 meV at 300 K, with a slope of +0.751 meV/K.", "With that expansion the gap's shifts at 0 and 300 K would be −9 and +144 meV, with a slope of +0.554 meV/K. Those totals are too unsure to be among the values, and the shifts at a fixed lattice aren't those of a real crystal.", "Halving that mesh moves the shifts at 0 and 300 K by 2 and 2 meV, and the slope by 0.00 meV/K.", "The valence edge's shift was taken 0.03 Å⁻¹ from it, at the nearest point that the sums' meshes hold, which makes it less sure.", "The gap is narrower than any on which the supercell's one wave vector has been tested, so that may screen the vibrations wrongly.", "In VASP's runs for the vibrations, the gap between the wave vectors of the ground state's edges is 0.29 eV before any shift.", "The modes that slide, turn and bend the chains are therefore rough, and so is the slope, which they feed.", "The remaining notes are on the crystal's structure and ground state.", "Learned potentials relaxed some other structures of this formula and put them higher, and DFT didn't calculate them, so one may still be lower.", "In r²SCAN+rVV10, a gap as narrow as this crystal's is often half the real one, or less."]}, "run_times": {"this_property": ["Our DFT code, r²SCAN single point (3 atoms, 525 k-points): 13 s on 4 vCPUs (Intel Xeon).", "Our DFT code, r²SCAN DFPT permittivity and Born charges with their ground state (3 atoms, 525 k-points, 3,360-point k-mesh for the field's response in a reduced basis): 4.3 min on 16 vCPUs (Intel Xeon).", "The learned potential PET-OMAD, relaxation, and quasi-harmonic phonons in supercells (3-atom unit cell): 44 s on 4 vCPUs (AMD EPYC).", "The learned potential PET-MAD, relaxation, and quasi-harmonic phonons in supercells (3-atom unit cell): 57 s on 4 vCPUs (AMD EPYC).", "Our DFT code, r²SCAN+rVV10 single point, 4 runs (3 atoms, 525 k-points): 7 to 8 s each on 4 vCPUs (AMD EPYC), summing to 29 s.", "Our DFT code, r²SCAN+rVV10 single point with band energies, 6 runs (3 atoms, 288 k-points): from 4 s (bands at 1 k-point) to 10 s (bands at 51 k-points) on 4 vCPUs, summing to 40 s."]}}